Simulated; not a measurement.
{"formula": "Sr2Pd3Si", "space_group": "R-3m", "property": "relaxed structure and formation energy", "method": {"name": "r²SCAN", "program": "dft", "known_error": "On alloys and other crystals with few anions or none in our tests, it missed measured formation enthalpies by 0.05 eV per atom and volumes by 1.5% on average. Its competing phases and elements may have used any of our builds. Put on one zero, their energies agreed within 0.13 meV per atom in nine of ten, but about one magnetic run in fifty ended in another state."}, "notes": ["A learned potential took the relaxation's first steps, and DFT finished it. No distortion of lower symmetry was looked for, except any that an order of spins or orbitals brings, so the crystal may be unstable against one.", "The hull is built from a list of measured and predicted phases of these elements, in the same method. Most of those were relaxed by a learned potential and then loosely by DFT, which in a few left the potential's cell as it was.", "In our tests the cohesive energies of 22 transition metals missed by 0.4 eV per atom on average, and a compound carries its elements' errors in proportion.", "The states at the Fermi level are averaged over about 0.1 eV.", "The formation energy is relative to fcc Sr (ferromagnetic in r²SCAN, unlike the real metal; the moments lower that metal by about 8 meV per Sr atom), fcc Pd (ferromagnetic in r²SCAN, unlike the real metal; the moments lower that metal by about 10 meV per Pd atom) and diamond Si.", "Our list of phases has no other structure of this formula, so none was compared."], "structure": {"cell": {"a": 5.755, "c": 12.459}, "sites": [["Sr", "6c", 0, 0, 0.3724], ["Pd", "9d", 0.5, 0, 0.5], ["Si", "3a", 0, 0, 0]], "relaxed_in": "r²SCAN", "before_relaxation": {"source": "a calculated one from the Alexandria database", "space_group": "R-3m", "cell": {"a": 5.776, "c": 12.649}, "sites": [["Sr", "6c", 0, 0, 0.373], ["Pd", "9d", 0.5, 0, 0.5], ["Si", "3a", 0, 0, 0]]}}, "values": {"formation_energy_eV_per_atom": -0.682, "energy_above_hull_meV_per_atom": 57, "cohesive_energy_eV_per_atom": 4.11, "band_gap_eV": 0.0, "states_at_fermi_level_per_eV_per_atom": 0.41, "unenhanced_sommerfeld_coefficient_mJ_per_K2_per_mol_of_atoms": 0.97, "density_g_per_cm3": 7.29, "volume_Å3_per_atom": 19.85, "magnetic_order": "none", "dimensions_of_bonding": 3, "is_polar": false, "nearest_neighbours_Å": {"Pd–Si": 2.66, "Sr–Pd": 3.05}, "neighbours": {"Sr": "9 Pd (3 at 3.05 and 6 at 3.29 Å), 4 Sr (1 at 3.18 and 3 at 3.46 Å) and 3 Si at 3.36 Å", "Pd": "2 Si at 2.66 Å, 4 Pd at 2.88 Å and 6 Sr (2 at 3.05 and 4 at 3.29 Å)", "Si": "6 Pd at 2.66 Å and 6 Sr at 3.36 Å [icosahedron]"}, "lowest_mixture_of_other_formulas": [{"formula": "Sr2Pd2Si", "space_group": "Fdd2", "share_of_atoms": 0.417, "formation_energy_eV_per_atom": -0.747, "structure_is_by_analogy": true}, {"formula": "SrPd2Si", "space_group": "Cmcm", "share_of_atoms": 0.333, "formation_energy_eV_per_atom": -0.787, "structure_is_by_analogy": true}, {"formula": "SrPd2", "space_group": "Fd-3m", "share_of_atoms": 0.25, "formation_energy_eV_per_atom": -0.661, "structure_is_from": "the Materials Project"}], "energy_above_that_mixture_meV_per_atom": 57}, "notes_on_the_results": {"notes": ["The relaxed crystal is itself among the listed phases, one from Alexandria.", "No lower state came from starting with parallel spins."]}, "run_times": {"relaxation_and_ground_state": ["The learned potential PET-MAD, first guess at the structure, which DFT may not use (6 atoms): 11 s on 4 vCPUs (Intel Xeon).", "r²SCAN single point, 5 runs (6 atoms): from 6 s (7×7×7 k-mesh, light settings) to 10 s (7×7×7 k-mesh, spin-polarised, light settings) on 4 vCPUs (AMD EPYC), summing to 42 s.", "r²SCAN relaxation (6 atoms, 7×7×7 k-mesh, 4 steps): 15 s on 4 vCPUs (AMD EPYC).", "r²SCAN single point with band energies (6 atoms, 500 k-points, bands at 247 k-points): 26 s on 4 vCPUs (AMD EPYC).", "Together these used 6.3 vCPU-minutes."]}}